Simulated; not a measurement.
{"formula": "C10H8Cl2Cu2N2", "space_group": "P-1", "property": "orbital make-up of the electronic states", "method": {"name": "r²SCAN+rVV10, with Löwdin's projections of the states", "program": "our DFT code", "known_error": "In our tests on 61 crystals, our DFT code and VASP agreed within 0.05 eV on a centre and 1 point on a share nine times in ten, but another choice of orbitals often changes a share by 10 to 60% of itself, and typically moves a centre by 0.1 eV, or by 0.3 for an early metal's d and 0.7 for a metal's p."}, "notes": ["Our DFT code projects the states on free atoms' orbitals, made orthogonal by Löwdin's method, and our own script averages over energy, so counts and shares are approximate.", "A shell's centre is the mean energy of the middle 80% of its filled states, over all its element's atoms, and its marks are the means around their 10% and 90% points. Its count includes its share of the bonds, so a formally empty shell has one too.", "Energies are from the valence-band top, and states are counted down to −12 eV. A shell may have gaps between its marks, so its centre is a mean and needn't be a level. Weight in a distant band can pull a mark far out, and the centre too.", "The shares of the highest filled and the lowest empty state are means over any states that are degenerate with them. Those within 0.3 eV can differ, since a flatter band nearby can outweigh that state.", "The rest of the states lies in shells that aren't named, such as most elements' outer s, or in no orbital, as between the atoms. Most metals' empty p shells aren't projected on, so their neighbours' counts and shares take in part of that weight.", "The remaining notes are on the crystal's structure and ground state.", "r²SCAN binds monovalent Cu in halides too weakly against divalent Cu and the metal, by 0.3 to 0.5 eV for each Cu atom in our tests against measurement. So it makes the real CuCl, CuBr and CuI unstable, and halides with less Cu too stable.", "r²SCAN+rVV10 puts Cu's and Ag's filled d levels too high, so such a compound's gap is typically 0.6 to 1.1 eV too narrow, and can close."], "caution": "Some of these results are doubtful; see the notes after them.", "structure": {"cell": {"a": 7.154, "b": 9.301, "c": 9.389, "alpha": 62.84, "beta": 73.41, "gamma": 85.67}, "sites": [["N", "2i", 0.114, 0.4175, 0.2082], ["N", "2i", 0.2884, 0.7089, 0.9968], ["H", "2i", 0.0523, 0.7402, 0.5567], ["H", "2i", 0.0673, 0.9659, 0.6275], ["H", "2i", 0.1026, 0.077, 0.0829], ["H", "2i", 0.2826, 0.3396, 0.8777], ["H", "2i", 0.3556, 0.9379, 0.9569], ["H", "2i", 0.3999, 0.172, 0.4544], ["H", "2i", 0.4349, 0.5561, 0.7217], ["H", "2i", 0.4399, 0.973, 0.3349], ["Cu", "2i", 0.134, 0.6101, 0.2419], ["Cu", "2i", 0.1799, 0.4584, 0.5274], ["C", "2i", 0.0126, 0.1479, 0.2794], ["C", "2i", 0.0198, 0.2733, 0.3191], ["C", "2i", 0.1075, 0.1718, 0.1186], ["C", "2i", 0.2072, 0.3196, 0.0034], ["C", "2i", 0.2077, 0.441, 0.0509], ["C", "2i", 0.3081, 0.6019, 0.9345], ["C", "2i", 0.3762, 0.8569, 0.9002], ["C", "2i", 0.4182, 0.6427, 0.7711], ["C", "2i", 0.4893, 0.2036, 0.3282], ["C", "2i", 0.4894, 0.9061, 0.7368], ["Cl", "2i", 0.1076, 0.2136, 0.7182], ["Cl", "2i", 0.3611, 0.6752, 0.3534]], "relaxed_in": "r²SCAN+rVV10", "starting_structure": "a measured one from the Crystallography Open Database"}, "values": {"filled_shells": {"N 2p": {"electrons_per_atom": 3.4, "centre_eV": -5.71, "lower_mark_eV": -9.7, "upper_mark_eV": -2.6}, "H 1s": {"electrons_per_atom": 0.6, "centre_eV": -7.08, "lower_mark_eV": -10.1, "upper_mark_eV": -4.6}, "Cu 3d": {"electrons_per_atom": 9.7, "centre_eV": -1.53, "lower_mark_eV": -3.6, "upper_mark_eV": -0.5}, "C 2p": {"electrons_per_atom": 2.6, "centre_eV": -6.13, "lower_mark_eV": -9.8, "upper_mark_eV": -2.9}, "Cl 3p": {"electrons_per_atom": 5.6, "centre_eV": -3.89, "lower_mark_eV": -5.4, "upper_mark_eV": -1.4}}, "shares_within_0.3_eV_of_the_valence_band_top_percent": {"Cu 3d": 70, "N 2p": 12, "Cl 3p": 8, "C 2p": 2, "H 1s": 1, "the rest": 7}, "shares_within_0.3_eV_of_the_conduction_band_bottom_percent": {"C 2p": 67, "N 2p": 24, "Cu 3d": 3, "Cl 3p": 1, "the rest": 5}, "shares_of_the_highest_filled_state_percent": {"Cu 3d": 71, "N 2p": 13, "Cl 3p": 7, "C 2p": 2, "H 1s": 1, "the rest": 7}, "shares_of_the_lowest_empty_state_percent": {"C 2p": 73, "N 2p": 17, "Cu 3d": 3, "Cl 3p": 1, "the rest": 5}}, "ground_state": {"method": "r²SCAN+rVV10", "program": "our DFT code", "energy_above_hull_meV_per_atom": 243, "magnetic_order": "none"}, "notes_on_the_results": {"notes": ["What a shell has below the lowest energy that is counted, as in the 2s bands of N, O and F, is left out, so its count can be short. That limit may run through a band here, so the marks and centres of H 1s may depend on it.", "The remaining notes are on the crystal's structure and ground state.", "Its volume ends 7% smaller than in the measured structure from which it began. The calculation leaves out thermal and zero-point expansion."]}, "run_times": {"this_property": ["Our DFT code, r²SCAN+rVV10 single point with density of states (48 atoms, 36 k-points, 392-point k-mesh for the density of states): 2.9 min on 16 vCPUs (Intel Xeon)."]}}